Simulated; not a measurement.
{"formula": "BiGaIr2S6", "space_group": "P2_1/m", "property": "point defect", "of": {"defect": "interstitial H"}, "method": {"name": "r²SCAN supercell at one k-point, searched from several starting structures in PBEsol, corrected for its size, and set against HSE06's band edges", "program": "VASP 6.6.1, with our DFT code for the band edges and the permittivity, and pydefect 0.10.1 for the correction", "known_error": "Hydrogen's levels were 0.07 eV from measured ones on average in eight semiconductors; formation energies were 0.5 eV off for Schottky and Frenkel pairs, nearly all in halides, and a like calculation of neutral oxygen vacancies was 0.8 eV off."}, "notes": ["Charges from +1 to −1 were calculated, in a supercell of 60 atoms whose images lie 10.6 Å apart. There, at one mean-value k-point, away from Γ, VASP relaxed twelve defect structures with PBEsol, and then, with r²SCAN, the best at each charge that the defect held. A relaxation stops, often at its first step in the second functional, once it is predicted to gain under 4 meV more in the first or 8 meV in the second, and that gain is counted. One that runs out of steps may have up to 50 meV left. The size correction (after Kumagai and Oba) uses a static permittivity of 13 to 26 by axis.", "H₂ is taken as no richer than at 1000 K and 1 bar, and all else is at 0 K. Steam and hydrogen's other gaseous compounds are counted only as solids at 0 K, so in a crystal that hydrogen reduces easily the true formation energy is higher.", "Only its likeliest places were calculated, so a lower one may have been missed. Only the nearest neighbours are listed, so longer bonds may be left out."], "caution": "The crystal's structure or ground state is in some doubt; see the notes after the results.", "values": {"host_band_gap_eV": 1.65, "stable_charges": [1, -1], "transition_levels": [{"charges": "+1/-1", "above_valence_band_eV": 1.01, "below_conduction_band_eV": 0.63}], "formation_energy_with_fermi_level_at_valence_band_top_eV": {"+1": 0.71, "-1": 2.74}, "formation_energy_with_fermi_level_in_mid_gap_eV": 1.54, "growth_for_these_energies": {"favours_the_defect": "most", "chemical_potentials_from_elements_at_0_K_eV": {"H": -0.71}, "in_equilibrium_with": ["H₂ gas at 1000 K and 1 bar"]}}, "structure": {"cell": {"a": 10.56, "b": 3.683, "c": 11.565, "beta": 116.24}, "sites": [["Bi", "2e", 0.0995, 0.25, 0.372], ["Ga", "2e", 0.6623, 0.25, 0.9211], ["Ir", "2e", 0.2516, 0.25, 0.7526], ["Ir", "2e", 0.4572, 0.25, 0.3532], ["S", "2e", 0.0499, 0.25, 0.7963], ["S", "2e", 0.2537, 0.25, 0.1446], ["S", "2e", 0.4587, 0.25, 0.7228], ["S", "2e", 0.6322, 0.25, 0.5699], ["S", "2e", 0.6399, 0.25, 0.107], ["S", "2e", 0.8554, 0.25, 0.3917]], "relaxed_in": "r²SCAN", "starting_structure": "a calculated one from the Open Quantum Materials Database"}, "ground_state": {"method": "r²SCAN", "program": "our DFT code", "energy_above_hull_meV_per_atom": 28, "magnetic_order": "none"}, "notes_on_the_results": {"notes": ["Aligned by the mean electrostatic potential, HSE06's valence-band top lies 0.45 eV below r²SCAN's, and its conduction-band bottom 0.24 eV above r²SCAN's, whose gap is 0.96 eV with the supercell's settings. These values leave out spin–orbit coupling, which narrows the ground state's gap by 0.07 eV. Unless it is said below, a deep level stays put while those edges move, so its depth changes by that edge's shift.", "The level (+1/−1) takes more than one electron at once (negative U), and there the charge 0 lies 0.59 eV higher by a hydrogen-like estimate.", "At a charge of +1, it has 1 S at 1.36 Å. At a charge of −1, it has 1 Ga at 1.52 Å, and one Ga atom has moved 0.9 Å towards it.", "The remaining notes are on the crystal's structure and ground state.", "Spin–orbit coupling narrows the gap in r²SCAN little, if at all. In our tests on such compounds of Pb, Bi or Po, that gap was typically 20 to 30% narrower than HSE06's, which may itself be too wide."]}, "run_times": {"this_property": ["Our DFT code, r²SCAN single point (20 atoms, 24 k-points): 22 s on 4 vCPUs (AMD EPYC).", "Our DFT code, r²SCAN single point (20 atoms, 100 k-points): 16 s on 16 vCPUs (AMD EPYC).", "Our DFT code, HSE06 single point with band energies (20 atoms, 48 k-points, bands at 4 k-points): 3.1 min on 32 vCPUs (AMD EPYC).", "Our DFT code, r²SCAN single point with band energies (20 atoms, 70 k-points, bands at 4 k-points): 10 s on 16 vCPUs (AMD EPYC).", "Our DFT code, r²SCAN DFPT Γ-point phonons, permittivity and Born charges with their ground state (20 atoms, 70 k-points, further k-points of its own for the field's response): 3.5 min on 16 vCPUs (AMD EPYC).", "pydefect, finite-size charge corrections, 12 runs: 2 to 3 s each on 4 vCPUs (AMD EPYC), summing to 29 s.", "Its runs, timed or not, include those on the perfect crystal, and any on an element, but not those behind its hull of competing phases."]}}